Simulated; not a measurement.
{"formula": "AlAs", "space_group": "F-43m", "property": "relaxed structure and ground state", "method": {"name": "PBE+D3", "program": "dft", "in_general": "The crystal is relaxed with density functional theory in a plane-wave PAW code, using PBE+D3, with spin. That is PBE, a GGA functional, with the D3(BJ) correction for dispersion forces. DFT starts from a learned potential's guess (PET-MAD or PET-OMat) where that lies near the starting structure, and from the starting structure too where the guess goes far. A few collinear magnetic orders are tried wherever a moment survives, and the relaxation keeps the starting symmetry unless such an order lowers it. All this is at 0 K, for perfectly ordered crystals, without zero-point energy, spin–orbit coupling or a Hubbard U."}, "values": {"volume_Å3_per_atom": 22.73, "density_g_per_cm3": 3.72, "formation_energy_eV_per_atom": -0.419, "band_gap_eV": 1.45, "least_direct_gap_eV": 2.04, "magnetic_order": "none"}, "structure": {"cell": {"a": 5.665}, "sites": [["Al", "4a", 0, 0, 0], ["As", "4c", 0.25, 0.25, 0.25]], "relaxed_in": "PBE+D3", "starting_structure": "a measured one from the Crystallography Open Database", "before_relaxation": {"space_group": "F-43m", "cell": {"a": 5.661}, "sites": [["Al", "4a", 0, 0, 0], ["As", "4c", 0.25, 0.25, 0.25]]}}, "measured": ["Measured at an unlisted temperature: a = 5.661 Å (Leszczynski et al., Crystal Research and Technology 27, 97, 1992; COD 1540257). The relaxed volume is 0.2% larger."], "notes_on_the_results": {"notes": ["Relaxed AlAs: space group F-43m, 2 atoms in the primitive cell, 22.73 Å³ per atom, 3.72 g/cm³", "Neighbours: Al has 4 As at 2.45 Å [AlAs₄ tetrahedron]. As has 4 Al at 2.45 Å.", "Formation energy: −0.419 eV per atom, from fcc Al (space group Fm-3m) and grey As (space group R-3m).", "Magnetism: no moments survive from a start with parallel spins.", "Band gap (PBE+D3): 1.45 eV, indirect, from Γ to X. The least direct gap is 2.04 eV, at Γ."]}, "run_times": {"this_calculation": ["PBE+D3 single point, 2 runs (2 atoms): 4 s (9×9×9 k-mesh) and 6 s (6×6×6 k-mesh, spin-polarised) on 4 vCPUs (Intel Xeon).", "PBE+D3 relaxation (2 atoms, 6×6×6 k-mesh, 4 steps): 2 s on 4 vCPUs (Intel Xeon).", "PBE+D3 single point with band energies, 4 runs (2 atoms, 6×6×6 k-mesh): from 1 s to 3 s (both of those: bands at 11 k-points) on 4 vCPUs (Intel Xeon), summing to 9 s.", "s-dftd3, D3 dispersion energies at several volumes (2 atoms): 1 s on 4 vCPUs (AMD EPYC).", "Together these used 88 vCPU-seconds."]}}